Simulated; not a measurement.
{"formula": "Y8Ge3AsS4", "space_group": "R-3m", "property": "relaxed structure and formation energy", "method": {"name": "r²SCAN", "program": "dft", "known_error": "On compounds other than oxides and halides in our tests, it missed measured formation enthalpies by 0.06 eV per atom and volumes by 1.6% on average. Its competing phases and elements may have used any of our builds. Put on one zero, their energies agreed within 0.13 meV per atom in nine of ten, but about one magnetic run in fifty ended in another state."}, "notes": ["A learned potential took the relaxation's first steps, and DFT finished it. No distortion of lower symmetry was looked for, except any that an order of spins or orbitals brings, so the crystal may be unstable against one.", "The hull is built from a list of measured and predicted phases of these elements, in the same method. Most of those were relaxed by a learned potential and then loosely by DFT, which in a few left the potential's cell as it was.", "In our tests the cohesive energies of 22 transition metals missed by 0.4 eV per atom on average, and a compound carries its elements' errors in proportion.", "The states at the Fermi level are averaged over about 0.1 eV.", "A label such as Y1 counts that element's sites, in the structure's order.", "The formation energy is relative to hcp Y (ferromagnetic in r²SCAN, unlike the real metal; the moments lower that metal by about 40 meV per Y atom), diamond Ge, black As (not its usual form) and orthorhombic S₈.", "Our list of phases has no other structure of this formula, so none was compared."], "structure": {"cell": {"a": 8.115, "c": 19.773}, "sites": [["Y", "6c", 0, 0, 0.2488], ["Y", "18h", 0.1653, 0.8347, 0.0849], ["Ge", "9d", 0.5, 0, 0.5], ["As", "3b", 0, 0, 0.5], ["S", "3a", 0, 0, 0], ["S", "9e", 0.5, 0, 0]], "relaxed_in": "r²SCAN", "before_relaxation": {"source": "a calculated one from the Alexandria database", "space_group": "R-3m", "cell": {"a": 8.118, "c": 19.808}, "sites": [["Y", "6c", 0, 0, 0.2497], ["Y", "18h", 0.1657, 0.8343, 0.0842], ["Ge", "9d", 0.5, 0, 0.5], ["As", "3b", 0, 0, 0.5], ["S", "3a", 0, 0, 0], ["S", "9e", 0.5, 0, 0]]}}, "values": {"formation_energy_eV_per_atom": -1.806, "energy_above_hull_meV_per_atom": 17, "cohesive_energy_eV_per_atom": 5.51, "band_gap_eV": 0.0, "states_at_fermi_level_per_eV_per_atom": 0.16, "unenhanced_sommerfeld_coefficient_mJ_per_K2_per_mol_of_atoms": 0.38, "density_g_per_cm3": 5.0, "volume_Å3_per_atom": 23.49, "magnetic_order": "none", "dimensions_of_bonding": 3, "is_polar": false, "nearest_neighbours_Å": {"Y–Ge": 2.84, "Y–As": 2.86, "Y–S": 2.87}, "neighbours": {"Y1": "3 Ge at 2.85 Å and 3 S at 2.88 Å", "Y2": "2 Ge at 2.84 Å, 1 As at 2.86 Å and 3 S (1 at 2.87 and 2 at 2.89 Å)", "Ge": "6 Y (4 at 2.84 and 2 at 2.85 Å) [octahedron]", "As": "6 Y at 2.86 Å [AsY₆ octahedron]", "S1": "6 Y at 2.87 Å [SY₆ octahedron]", "S2": "6 Y (2 at 2.88 and 4 at 2.89 Å) [SY₆ octahedron]"}, "shortest_distances_of_other_pairs_Å": {"Y–Y": 3.99}, "lowest_mixture_of_other_formulas": [{"formula": "Y2GeS", "space_group": "I4_1/amd", "share_of_atoms": 0.55, "formation_energy_eV_per_atom": -1.729, "structure_is_from": "Alexandria"}, {"formula": "Y3GeS2", "space_group": "Immm", "share_of_atoms": 0.3, "formation_energy_eV_per_atom": -1.944, "structure_is_by_analogy": true}, {"formula": "Y6As5S", "space_group": "C2/m", "share_of_atoms": 0.15, "formation_energy_eV_per_atom": -1.928, "structure_is_from": "Alexandria"}], "energy_above_that_mixture_meV_per_atom": 17}, "notes_on_the_results": {"notes": ["Through its 3 S, Y1 shares edges with 3 Y, and corners with 9 Y (Y–S–Y 89 to 180°). Through its 1 As and 3 S, Y2 shares edges with 5 Y, and corners with 10 Y (Y–As/S–Y 89 to 180°). That count leaves out Ge.", "No lower state came from starting with parallel spins."]}, "run_times": {"relaxation_and_ground_state": ["The learned potential PET-MAD, first guess at the structure, which DFT may not use (16 atoms): 18 s on 4 vCPUs (AMD EPYC).", "r²SCAN single point, 2 runs (16 atoms): 13 s (108 k-points, light settings) and 14 s (3×3×3 k-mesh, spin-polarised) on 4 vCPUs (AMD EPYC).", "r²SCAN single point, 3 runs (16 atoms): from 7 s (108 k-points, spin-polarised, light settings) to 18 s (676 k-points) on 16 vCPUs (AMD EPYC), summing to 33 s.", "r²SCAN relaxation (16 atoms, 5×5×5 k-mesh, 5 steps): 10 s on 16 vCPUs (AMD EPYC).", "r²SCAN single point with band energies (16 atoms, 5×5×5 k-mesh, bands at 65 k-points): 13 s on 16 vCPUs (AMD EPYC).", "Together these used 18 vCPU-minutes."]}}